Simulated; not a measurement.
{"formula": "Y2ZrSe5", "space_group": "Cmcm", "property": "Bader charges", "method": {"name": "r²SCAN+rVV10, with Bader's analysis of the density", "program": "our DFT code", "known_error": "In our tests on over 100 crystals, our DFT code's and VASP's mean charges of an element differed by 0.01 e in the median, and by about 0.3 e at most, in perchlorates, where our DFT code's match a calculation with all the electrons."}, "notes": ["Sites are numbered by element in the order of the structure's list, and are given only where an element's atoms differ by 0.05 e or more.", "A Bader charge is not an oxidation state: in a salt it's usually smaller, and in an alloy it also counts how the atoms share the space.", "Our own script averages the atoms' charges, and gives any maximum of the density on a bond between two like atoms of a non-metal or metalloid to those atoms.", "The remaining notes are on the crystal's structure and ground state.", "The gap in r²SCAN+rVV10 is typically 20 to 30% too narrow, by our tests."], "caution": "The crystal's structure or ground state is in some doubt; see the notes after the results.", "values": {"mean_charges_e": {"Y": 1.97, "Zr": 2.08, "Se": -1.2}, "charges_of_unlike_sites_e": {"Se1": -1.23, "Se2": -1.13, "Se3": -1.26}, "mean_basin_volumes_Å3": {"Y": 15.3, "Zr": 14.1, "Se": 38.1}}, "structure": {"cell": {"a": 5.485, "b": 13.368, "c": 13.211}, "sites": [["Y", "8f", 0, 0.1491, 0.0601], ["Zr", "4c", 0, 0.8039, 0.25], ["Se", "4c", 0, 0.2636, 0.25], ["Se", "8f", 0, 0.0488, 0.6238], ["Se", "8f", 0, 0.3183, 0.5809]], "relaxed_in": "r²SCAN+rVV10", "starting_structure": "a calculated one from the Alexandria database"}, "ground_state": {"method": "r²SCAN+rVV10", "program": "our DFT code", "energy_above_hull_meV_per_atom": 119, "magnetic_order": "none"}, "notes_on_the_results": {"notes": ["The basins leave out 3% of the cell, where the density is under 0.001 electrons per bohr³.", "The remaining notes are on the crystal's structure and ground state.", "Another structure of this formula, one built by analogy with a form of Sm₂ZrSe₅, in space group Pnma, lies 109 meV per atom below the crystal."]}, "run_times": {"this_property": ["Our DFT code, r²SCAN+rVV10 single point with Bader charges (16 atoms, 80 k-points): 34 s on 16 vCPUs (Intel Xeon)."]}}